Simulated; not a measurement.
{"formula": "Cs2LiAs", "space_group": "Cmcm", "property": "Bader charges", "method": {"name": "r²SCAN+rVV10, with Bader's analysis of the density", "program": "our DFT code", "known_error": "In our tests on over 100 crystals, our DFT code's and VASP's mean charges of an element differed by 0.01 e in the median, and by about 0.3 e at most, in perchlorates, where our DFT code's match a calculation with all the electrons."}, "notes": ["A Bader charge is not an oxidation state: in a salt it's usually smaller, and in an alloy it also counts how the atoms share the space.", "Our own script averages the atoms' charges, and gives any maximum of the density on a bond between two like atoms of a non-metal or metalloid to those atoms.", "The remaining notes are on the crystal's structure and ground state.", "The gap in r²SCAN+rVV10 is typically 20 to 30% too narrow, by our tests."], "structure": {"cell": {"a": 11.195, "b": 8.088, "c": 6.437}, "sites": [["Cs", "8g", 0.167, 0.3591, 0.25], ["Li", "4a", 0, 0, 0], ["As", "4c", 0, 0.769, 0.25]], "relaxed_in": "r²SCAN+rVV10", "starting_structure": "a calculated one, made by putting other elements into a structure from the Materials Project or the Crystallography Open Database and relaxing it with the learned potential PET-OMat"}, "values": {"mean_charges_e": {"Cs": 0.66, "Li": 0.84, "As": -2.15}, "mean_basin_volumes_Å3": {"Cs": 40.4, "Li": 4.8, "As": 60.2}}, "ground_state": {"method": "r²SCAN+rVV10", "program": "our DFT code", "energy_above_hull_meV_per_atom": 0, "magnetic_order": "none"}, "run_times": {"this_property": ["Our DFT code, r²SCAN+rVV10 single point with Bader charges (8 atoms, 144 k-points): 15 s on 4 vCPUs (AMD EPYC)."]}}